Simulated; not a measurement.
{"formula": "Y10PtAl3", "space_group": "P6_3/mmc", "property": "relaxed structure and formation energy", "method": {"name": "r²SCAN", "program": "dft", "known_error": "On alloys and other crystals with few anions or none in our tests, it missed measured formation enthalpies by 0.05 eV per atom and volumes by 1.5% on average. Its competing phases and elements may have used any of our builds. Put on one zero, their energies agreed within 0.13 meV per atom in nine of ten, but about one magnetic run in fifty ended in another state."}, "notes": ["A learned potential took the relaxation's first steps, and DFT finished it. No distortion of lower symmetry was looked for, except any that an order of spins or orbitals brings, so the crystal may be unstable against one.", "The values with spin–orbit coupling rest on a further run, with no atom moved and the spins started along c. All the others leave it out.", "The hull is built from a list of measured and predicted phases of these elements, in the same method. Most of those were relaxed by a learned potential and then loosely by DFT, which in a few left the potential's cell as it was.", "In our tests the cohesive energies of 22 transition metals missed by 0.4 eV per atom on average, and a compound carries its elements' errors in proportion.", "The states at the Fermi level are averaged over about 0.1 eV.", "A label such as Y1 counts that element's sites, in the structure's order.", "The formation energy is relative to hcp Y (ferromagnetic in r²SCAN, unlike the real metal; the moments lower that metal by about 40 meV per Y atom), fcc Pt and fcc Al.", "Our list of phases has no other structure of this formula, so none was compared."], "caution": "Some of these results are doubtful; see the notes after them.", "values": {"formation_energy_eV_per_atom": -0.433, "energy_above_hull_meV_per_atom": 2, "cohesive_energy_eV_per_atom": 4.55, "band_gap_eV": 0.0, "states_at_fermi_level_per_eV_per_atom": 0.74, "unenhanced_sommerfeld_coefficient_mJ_per_K2_per_mol_of_atoms": 1.74, "density_g_per_cm3": 4.93, "volume_Å3_per_atom": 28.01, "magnetic_order": "ferromagnetic", "kind_of_order_is_decided_in_this_method": false, "net_moment_μB_per_formula_unit": 2.14, "formation_energy_with_spin_orbit_eV_per_atom": -0.433, "band_gap_with_spin_orbit_eV": 0.0, "states_at_fermi_level_with_spin_orbit_per_eV_per_atom": 0.78, "dimensions_of_bonding": 3, "is_polar": false, "nearest_neighbours_Å": {"Y–Pt": 2.82, "Y–Al": 3.09}, "neighbours": {"Y1": "6 Al at 3.09 Å and 6 Y at 3.52 Å [icosahedron]", "Y2": "2 Al at 3.18 Å (170° apart), 1 Pt at 3.54 Å and 10 Y (4 at 3.58, 2 at 3.63 and 4 at 3.64 Å)", "Y3": "1 Pt at 2.82 Å, 3 Al (1 at 3.31 and 2 at 3.52 Å) and 10 Y at 3.52 to 3.74 Å", "Pt": "9 Y (6 at 2.82 and 3 at 3.54 Å)", "Al": "10 Y at 3.09 to 3.52 Å and 2 Al at 3.42 Å [icosahedron]"}, "lowest_mixture_of_other_formulas": [{"formula": "Y2Al", "space_group": "Pnma", "share_of_atoms": 0.429, "formation_energy_eV_per_atom": -0.336, "structure_is_from": "the Materials Project"}, {"formula": "Y4PtAl", "space_group": "F-43m", "share_of_atoms": 0.429, "formation_energy_eV_per_atom": -0.677, "structure_is_from": "Alexandria"}, {"formula": "Y", "share_of_atoms": 0.143}], "energy_above_that_mixture_meV_per_atom": 2}, "structure": {"cell": {"a": 9.753, "c": 9.522}, "sites": [["Y", "2a", 0, 0, 0], ["Y", "6h", 0.5427, 0.0854, 0.25], ["Y", "12k", 0.2055, 0.411, 0.0598], ["Pt", "2c", "1/3", "2/3", 0.25], ["Al", "6h", 0.8832, 0.7664, 0.25]], "relaxed_in": "r²SCAN", "before_relaxation": {"source": "a calculated one from the Open Quantum Materials Database", "space_group": "P6_3/mmc", "cell": {"a": 9.638, "c": 9.607}, "sites": [["Y", "2a", 0, 0, 0], ["Y", "6h", 0.5422, 0.0844, 0.25], ["Y", "12k", 0.2057, 0.4114, 0.0564], ["Pt", "2c", "1/3", "2/3", 0.25], ["Al", "6h", 0.8869, 0.7738, 0.25]]}}, "notes_on_the_results": {"notes": ["The magnetic order is undecided, since the lowest states are too close to rank with confidence. DFT often gives a metal weak moments that the real one lacks, so this one's may not be real."]}, "run_times": {"relaxation_and_ground_state": ["The learned potential PET-MAD, first guess at the structure, which DFT may not use (28 atoms): 10 s on 4 vCPUs (Intel Xeon).", "r²SCAN single point, 2 runs (28 atoms): 20 s (4×4×4 k-mesh, light settings) and 93 s (3×3×3 k-mesh, spin-polarised) on 4 vCPUs (AMD EPYC).", "r²SCAN single point, 19 runs: from 17 s (28 atoms, 4×4×4 k-mesh, spin-polarised, light settings) to 4.7 min (56 atoms, 108 k-points, spin-polarised) on 16 vCPUs (AMD EPYC), summing to 18 min.", "r²SCAN relaxation, 3 runs (5 steps): from 22 s (28 atoms, 4×4×4 k-mesh) to 8.3 min (56 atoms, 108 k-points, spin-polarised) on 16 vCPUs (AMD EPYC), summing to 11 min.", "r²SCAN single point with band energies (28 atoms, 6×6×6 k-mesh, bands at 56 k-points, spin-polarised): 1.9 min on 16 vCPUs (AMD EPYC).", "r²SCAN single point with density of states (28 atoms, 3×3×3 k-mesh, 6×6×6 k-mesh for the density of states, spin-polarised): 33 s on 16 vCPUs (AMD EPYC).", "r²SCAN+SOC single point with density of states (28 atoms, 3×3×3 k-mesh, 6×6×6 k-mesh for the density of states): 1.9 min on 16 vCPUs (AMD EPYC).", "Together these used 9.0 vCPU-hours."]}}